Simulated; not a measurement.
{"formula": "Zn2Ge3O8", "space_group": "P4_332", "property": "Seebeck coefficient against doping and temperature", "of": {"carriers": "electrons"}, "method": {"name": "Boltzmann equation at a constant relaxation time, on HSE06's bands with spin–orbit coupling, as our own script fitted them to its levels and r²SCAN's", "program": "The DFT code and BoltzTraP2 26.3.1", "known_error": "In our only tests with gaps over 1 eV in r²SCAN, on three oxides and TiCoSb, whose gaps reach 2.2 eV, it fell short of all 14 measured coefficients, typically by a third."}, "notes": ["BoltzTraP2 interpolated the bands from 26 k-points that symmetry leaves distinct, and misses further points near the edges by about 6 meV.", "Each mass is that of one parabolic band with as many electrons and the same conductivity or Seebeck coefficient.", "While one sign of carrier conducts, the coefficient depends on how the relaxation time changes with energy, and not on its length. The second set of values has scattering in proportion to the density of states, which in doped crystals missed measurements by more, nearly always falling short, and sometimes had the wrong sign.", "The highest power factor is sought among the dopings of 10¹⁷ to 10²¹ per cm³ that give the coefficient the carriers' own sign, and leave the Fermi level within 0.5 eV of the gap.", "Doping only moves the Fermi level in the static crystal's bands, which is crude at 10²¹ per cm³. Phonon drag and polarons are left out, and whether the crystal can be so doped or so heated isn't calculated.", "The remaining notes are on the crystal's structure and ground state.", "The gap in r²SCAN is typically 20 to 30% too narrow, by our tests."], "caution": "Some of these results are doubtful; see the notes after them.", "values": {"net_doping_per_cm3": [1e+18, 1e+19, 1e+20, 1e+21], "seebeck_coefficient_microvolt_per_K": {"300 K": [-340, -157, -42, null], "600 K": [-429, -237, -83, null], "900 K": [-483, -288, -118, null]}, "seebeck_coefficient_with_scattering_by_density_of_states_microvolt_per_K": {"300 K": [-291, -118, -24, null], "600 K": [-381, -192, -51, null], "900 K": [-433, -239, -79, null]}, "conductivity_over_relaxation_time_1e18_per_ohm_m_s": {"300 K": [0.092, 0.91, 8.4, null], "600 K": [0.089, 0.89, 8.3, null], "900 K": [0.087, 0.86, 8.2, null]}, "fermi_level_above_the_conduction_band_bottom_eV": {"300 K": [-0.04, 0.04, 0.25, null], "600 K": [-0.13, 0.0, 0.24, null], "900 K": [-0.24, -0.05, 0.22, null]}, "conductivity_mass_in_electron_masses": {"300 K": [0.31, 0.31, 0.33, null], "600 K": [0.32, 0.32, 0.34, null], "900 K": [0.33, 0.33, 0.34, null]}, "seebeck_mass_in_electron_masses": {"300 K": [0.3, 0.3, 0.31, null], "600 K": [0.3, 0.3, 0.31, null], "900 K": [0.31, 0.31, 0.32, null]}, "highest_power_factor_over_relaxation_time_1e10_W_per_m_K2_s": {"300 K": 2.3, "600 K": 6.3, "900 K": 11}, "doping_at_that_power_factor_per_cm3": {"300 K": 2e+19, "600 K": 4e+19, "900 K": 8e+19}, "seebeck_coefficient_at_that_power_factor_microvolt_per_K": {"300 K": -129, "600 K": -135, "900 K": -132}, "gap_of_these_bands_eV": 4.56}, "structure": {"cell": {"a": 8.217}, "sites": [["Zn", "8c", 0.0026, 0.0026, 0.0026], ["Ge", "12d", 0.125, 0.3714, 0.8786], ["O", "8c", 0.3877, 0.3877, 0.3877], ["O", "24e", 0.0986, 0.1394, 0.3959]], "relaxed_in": "r²SCAN", "starting_structure": "a calculated one from the Materials Project"}, "ground_state": {"method": "r²SCAN", "program": "dft", "energy_above_hull_meV_per_atom": 5, "magnetic_order": "none"}, "notes_on_the_results": {"notes": ["The bands are r²SCAN's, corrected by a fit to HSE06's own levels at 29 k-points. Near the edges the fit misses a point that is left out of it by about 5 meV, on average.", "The bands have a gap of 4.56 eV, against a gap of 3.35 eV in r²SCAN with spin–orbit coupling.", "Within 0.3 eV of their bottom, the conduction bands have minima at Γ (one valley). Near the valence band's top the fit misses one of HSE06's own levels by 28 meV.", "A null Seebeck coefficient at one doping is where the Fermi level would lie over 0.5 eV beyond the gap, which wasn't calculated."]}, "run_times": {"this_property": ["r²SCAN+SOC single point with band energies, 4 runs (52 atoms, 3×3×3 k-mesh): from 36 s (bands at 4 k-points) to 2.4 min (bands at 36 k-points) on 16 vCPUs (AMD EPYC), summing to 4.9 min.", "Gaussian-process model of a hybrid's correction to the bands, 3 runs: 1 to 2 s each on 4 vCPUs (AMD EPYC), summing to 4 s.", "HSE06+SOC single point with band energies, 5 runs (52 atoms, 2×2×2 k-mesh, light settings): from 12 min (bands at 3 k-points) to 23 min (bands at 6 k-points) on 8 vCPUs (AMD EPYC), summing to 94 min.", "BoltzTraP2, band interpolation and Boltzmann transport (52 atoms, 68 bands, 26 irreducible k-points): 8 s on 4 vCPUs (AMD EPYC).", "BoltzTraP2, band interpolation and search for valleys (52 atoms, 68 bands, 26 irreducible k-points): 3 s on 4 vCPUs (AMD EPYC).", "Together these used 14 vCPU-hours."]}}